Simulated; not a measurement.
{"formula": "Ba2SrCaAg", "space_group": "P4/mmm", "property": "optical response and colour of a metal", "method": {"name": "r²SCAN", "program": "dft", "known_error": "In our tests on 21 metals, its reflectance near 633 nm missed the measured one by 4 percentage points in the median, but by 19 to 28 in copper, TiN and AuAl₂, and in an earlier test by 38 in VN."}, "notes": ["The spectrum is that of independent particles, without local fields or spin–orbit coupling. The free electrons' damping isn't calculated, but taken as 0.1 eV. The transitions between bands are smeared by 0.1 eV, and their lifetimes, which would smooth peaks and dips, are left out.", "A reflectance is a flat surface's at normal incidence, and the colour is that of its mirror reflection in daylight. They and ε are means over polarisations. The film is free-standing and has that mean ε, and the sunlight is AM1.5G. The sphere is far smaller than the wavelength, and a value for a range is a mean over photon energy. The dip is the lowest clear local minimum from 390 to 750 nm, and its place is only rough.", "r²SCAN puts the filled d bands of Ag too high, so any transitions from them begin too low, in a true metal by some tenths of an eV.", "The lowest plasmon is taken as the first energy at which ε₁ rises through zero with an ε₂ under 2, or under 5 if that zero is sharp. The strongest peak of energy loss can lie far higher."], "structure": {"cell": {"a": 6.53, "c": 6.067}, "sites": [["Ba", "2e", 0, 0.5, 0.5], ["Sr", "1a", 0, 0, 0], ["Ca", "1c", 0.5, 0.5, 0], ["Ag", "1d", 0.5, 0.5, 0.5]], "relaxed_in": "r²SCAN", "starting_structure": "a calculated one from the Alexandria database"}, "values": {"unscreened_plasma_energy_of_free_electrons_eV": 2.4, "least_unscreened_plasma_energy_over_polarisations_eV": 2.27, "polarisation_of_plasmon_and_onset": "none, as they are those of the mean ε", "lowest_plasmon_eV": 5.27, "interband_onset_eV": null, "reflectance_percent": {"450 nm": 44, "550 nm": 57, "633 nm": 68, "650 nm": 69}, "permittivity_at_633_nm": {"ε1": -7.0, "ε2": 5.4}, "dip_in_reflectance": {"wavelength_nm": 460, "reflectance_percent": 44}, "interband_ε2": {"0.5 eV": 51, "0.75 eV": 33, "1 eV": 31, "1.25 eV": 18, "1.5 eV": 13, "2 eV": 5.0, "3 eV": 2.9, "5 eV": 1.8}, "plasmonic_quality_−ε1/ε2_at_633_nm": 1.3, "colour_CIELAB": {"L*": 81, "a*": 3, "b*": 10, "C*": 11}, "sunlight_absorbed_by_an_opaque_piece_percent": 36, "daylight_through_a_10_nm_film_percent": 59, "width_of_hyperbolic_range_eV": 0.0, "absorption_of_a_small_sphere_in_water_um2_per_um3": {"400 to 700 nm": 62, "700 to 1350 nm": 7.4}, "mean_interband_ε2_from_800_to_2500_nm": 28}, "ground_state": {"method": "r²SCAN", "program": "dft", "energy_above_hull_meV_per_atom": 78, "magnetic_order": "none"}, "notes_on_the_results": {"notes": ["The free electrons' plasma energy is 2.40 eV (2.5 across c and 2.3 along c). With the transitions between bands, the lowest plasmon lies at 5.27 eV, where the mean ε₁ rises through zero and ε₂, with the free electrons' part, is 1.6. By axis, the lowest plasmons are: 5.41 eV (a zero at 3.84 eV is too damped) across c and 4.25 eV along c.", "Up to 8 eV, the mean ε₂ of the transitions between bands has a local peak of 2.4 at 4.2 eV. It is already over 1 at 0.3 eV, the lowest energy that is looked at, so no onset is given. A clear window, in which it stays under 1 just above the plasmon, is looked for only where the plasmon lies under 5 eV.", "At 633 nm, depending on the polarisation, it reflects 66% across c and 73% along c, a contrast of 7 points.", "Between 0.5 and 5 eV, a small sphere of it in water absorbs with its most prominent peak at 3.08 eV, where its cross-section for each volume is 119 μm² per μm³ and ε is −2.3 + 1.9i for the polarisation that absorbs most. The sphere's plasmon needs ε₁ near −3.5 and a small ε₂.", "From 4.25 eV to 5.40 eV, ε₁ is negative for one polarisation and positive for another, and that is the widest of several such stretches. But to count as hyperbolic it has to be larger in size than ε₂ in both, and no such range is 0.05 eV wide. Within that stretch it comes nearest at 5.20 eV, where ε is −0.56 + 1.5i across c and 0.66 + 1.8i along c."]}, "run_times": {"this_property": ["r²SCAN single point with independent-particle optics (5 atoms, 250 k-points, 117 bands, k·p interpolation between the k-points): 2.3 min on 4 vCPUs (Intel Xeon)."]}}